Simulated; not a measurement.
{"formula": "Sc4AuZnGa2", "space_group": "R-3m", "property": "relaxed structure and formation energy", "method": {"name": "r²SCAN", "program": "dft", "known_error": "On alloys and other crystals with few anions or none in our tests, it missed measured formation enthalpies by 0.05 eV per atom and volumes by 1.5% on average. Its competing phases and elements may have used one too. Put on one zero, their energies agreed within 0.13 meV per atom in nine of ten, but about one magnetic run in fifty ended in another state."}, "notes": ["A learned potential took the relaxation's first steps, and DFT finished it. No distortion of lower symmetry was looked for, except any that an order of spins or orbitals brings, so the crystal may be unstable against one.", "The values with spin–orbit coupling rest on a further run, with no atom moved. All the others leave it out.", "The hull is built from a list of measured and predicted phases of these elements, in the same method. Most of those were relaxed by a learned potential and then loosely by DFT, which in a few left the potential's cell as it was.", "In our tests the cohesive energies of 22 transition metals missed by 0.4 eV per atom on average, and a compound carries its elements' errors in proportion.", "The states at the Fermi level are averaged over about 0.1 eV.", "A label such as Sc1 counts that element's sites, in the structure's order.", "The formation energy is relative to hcp Sc (ferromagnetic in r²SCAN, unlike the real metal; the moments lower that metal by about 40 meV per Sc atom), fcc Au, hcp Zn and α-Ga.", "Our list of phases has no other structure of this formula, so none was compared."], "structure": {"cell": {"a": 4.74, "c": 23.256}, "sites": [["Sc", "6c", 0, 0, 0.1247], ["Sc", "6c", 0, 0, 0.3749], ["Au", "3a", 0, 0, 0], ["Zn", "3b", 0, 0, 0.5], ["Ga", "6c", 0, 0, 0.2475]], "relaxed_in": "r²SCAN", "before_relaxation": {"source": "a calculated one from the Alexandria database", "space_group": "R-3m", "cell": {"a": 4.768, "c": 23.384}, "sites": [["Sc", "6c", 0, 0, 0.1251], ["Sc", "6c", 0, 0, 0.3753], ["Au", "3a", 0, 0, 0], ["Zn", "3b", 0, 0, 0.5], ["Ga", "6c", 0, 0, 0.2481]]}}, "values": {"formation_energy_eV_per_atom": -0.652, "energy_above_hull_meV_per_atom": 22, "cohesive_energy_eV_per_atom": 3.99, "band_gap_eV": 0.0, "states_at_fermi_level_per_eV_per_atom": 0.59, "unenhanced_sommerfeld_coefficient_mJ_per_K2_per_mol_of_atoms": 1.38, "density_g_per_cm3": 6.4, "volume_Å3_per_atom": 18.86, "magnetic_order": "none", "formation_energy_with_spin_orbit_eV_per_atom": -0.662, "band_gap_with_spin_orbit_eV": 0.0, "states_at_fermi_level_with_spin_orbit_per_eV_per_atom": 0.58, "dimensions_of_bonding": 3, "is_polar": false, "nearest_neighbours_Å": {"Sc–Ga": 2.86, "Sc–Au": 2.9, "Sc–Zn": 2.91}, "neighbours": {"Sc1": "4 Ga (1 at 2.86 and 3 at 2.88 Å), 1 Au at 2.90 Å, 3 Zn at 2.91 Å and 6 Sc (3 at 3.35 and 3 at 3.36 Å)", "Sc2": "3 Au at 2.90 Å, 1 Zn at 2.91 Å, 4 Ga (3 at 2.92 and 1 at 2.96 Å) and 6 Sc at 3.35 Å", "Au": "8 Sc at 2.90 Å and 6 Ga at 3.39 Å", "Zn": "8 Sc at 2.91 Å and 6 Ga at 3.32 Å", "Ga": "8 Sc at 2.86 to 2.96 Å, 3 Zn at 3.32 Å and 3 Au at 3.39 Å"}, "lowest_mixture_of_other_formulas": [{"formula": "Sc3Ga2", "space_group": "I4/mcm", "share_of_atoms": 0.417, "formation_energy_eV_per_atom": -0.643, "structure_is_from": "the Materials Project"}, {"formula": "Sc6Au5Zn", "space_group": "Cmmm", "share_of_atoms": 0.25, "formation_energy_eV_per_atom": -0.791, "structure_is_from": "Alexandria"}, {"formula": "ScZnGa", "space_group": "P6_3mc", "share_of_atoms": 0.25, "formation_energy_eV_per_atom": -0.617, "structure_is_from": "our own calculations"}, {"formula": "Sc2AuZn", "space_group": "P4/mmm", "share_of_atoms": 0.083, "formation_energy_eV_per_atom": -0.651, "structure_is_from": "OQMD"}], "energy_above_that_mixture_meV_per_atom": 22}, "notes_on_the_results": {"notes": ["No lower state came from starting with parallel or opposed spins."]}, "run_times": {"relaxation_and_ground_state": ["The learned potential PET-MAD, first guess at the structure, which DFT may not use (8 atoms): 20 s on 4 vCPUs (AMD EPYC).", "r²SCAN single point, 9 runs (8 atoms): from 8 s (256 k-points, light settings) to 25 s (256 k-points, spin-polarised, light settings) on 4 vCPUs (AMD EPYC), summing to 2.2 min.", "r²SCAN single point, 2 runs (16 atoms, 128 k-points, spin-polarised, light settings): 10 to 11 s each on 16 vCPUs (AMD EPYC).", "r²SCAN relaxation (8 atoms, 256 k-points, 4 steps): 17 s on 4 vCPUs (AMD EPYC).", "r²SCAN single point with band energies (8 atoms, 338 k-points, bands at 154 k-points): 11 s on 16 vCPUs (AMD EPYC).", "r²SCAN single point with density of states (8 atoms, 108 k-points, 864-point k-mesh for the density of states): 13 s on 4 vCPUs (AMD EPYC).", "r²SCAN+SOC single point with density of states (8 atoms, 108 k-points, 864-point k-mesh for the density of states): 15 s on 16 vCPUs (AMD EPYC).", "Together these used 25 vCPU-minutes."]}}